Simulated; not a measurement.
{"formula": "Cs6AuH3Br2", "space_group": "C2/m", "property": "spin–orbit splittings at the band edges", "method": {"name": "r²SCAN with spin–orbit coupling", "program": "dft", "known_error": "In our tests on 11 semiconductors with no atom heavier than tellurium, r²SCAN's split-off energies were typically 5% under the measured ones (in Carrier and Wei, arXiv:cond-mat/0403409), while its gaps are usually too narrow, and its spin splittings have had only one test against measurement (Sakano et al., arXiv:1205.3005)."}, "notes": ["The bands, and so the gap, were made self-consistent with spin–orbit coupling, with no atom moved.", "The crystal has an inversion, which with time reversal keeps every level twofold, so no band's spins are split.", "Coordinates of k are in the reciprocal axes of the conventional cell.", "The remaining notes are on the crystal's structure and ground state.", "In our tests on compounds of Rh, Ir, Pd, Pt or Au with oxygen or a halogen, the gap in r²SCAN+rVV10 was typically 30 to 50% narrower than HSE06's, which may itself be too wide."], "structure": {"cell": {"a": 20.899, "b": 4.741, "c": 9.623, "beta": 104.08}, "sites": [["Cs", "4i", 0.1586, 0, 0.6043], ["Cs", "4i", 0.1743, 0, 0.0625], ["Cs", "4i", 0.4918, 0, 0.2696], ["Au", "2a", 0, 0, 0], ["H", "2c", 0, 0, 0.5], ["H", "4i", 0.3328, 0, 0.1665], ["Br", "4i", 0.3336, 0, 0.6669]], "relaxed_in": "r²SCAN+rVV10", "starting_structure": "a calculated one from the Alexandria database"}, "values": {"r²SCAN_gap_without_the_coupling_eV": 2.79, "r²SCAN_gap_with_the_coupling_eV": 2.72, "valence_top_at": "near k = (0, 0.5, 0)", "conduction_bottom_at": "zone-boundary point k = (0.5, 0.5, 0)", "valence_spin_splitting_meV": 0, "valence_spin_splitting_coefficient_α_eV_Å": 0, "conduction_spin_splitting_meV": 0, "conduction_spin_splitting_coefficient_α_eV_Å": 0}, "ground_state": {"method": "r²SCAN+rVV10", "program": "dft", "energy_above_hull_meV_per_atom": 50, "magnetic_order": "none"}, "notes_on_the_results": {"notes": ["Without the coupling, neither edge is a threefold level that lies clear of the other bands, so no split-off energy is given."]}, "run_times": {"this_property": ["r²SCAN single point, 2 runs (12 atoms): 11 s (24 k-points) and 20 s (96 k-points) on 4 vCPUs (Intel Xeon).", "r²SCAN single point with band energies, 2 runs (12 atoms, 24 k-points): 9 s (bands at 49 k-points) and 11 s (bands at 75 k-points) on 16 vCPUs (Intel Xeon).", "r²SCAN single point with band energies (12 atoms, 24 k-points, bands at 15 k-points): 10 s on 4 vCPUs (Intel Xeon).", "r²SCAN+SOC single point with band energies (12 atoms, 24 k-points, with a search for the band edges over many further k-points): 21 s on 16 vCPUs (Intel Xeon).", "Together these used 14 vCPU-minutes."]}}